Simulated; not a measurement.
{"formula": "Zr2Co2Si", "space_group": "C2/c", "property": "orbital make-up of the electronic states", "method": {"name": "r²SCAN, with Löwdin's projections of the states", "program": "our DFT code", "known_error": "In our tests on 61 crystals, our DFT code and VASP agreed within 0.05 eV on a centre and 1 point on a share nine times in ten, but another choice of orbitals often changes a share by 10 to 60% of itself, and typically moves a centre by 0.1 eV, or by 0.3 for an early metal's d and 0.7 for a metal's p."}, "notes": ["Our DFT code projects the states on free atoms' orbitals, made orthogonal by Löwdin's method, and our own script averages over energy, so counts and shares are approximate.", "A shell's centre is the mean energy of the middle 80% of its filled states, over all its element's atoms, and its marks are the means around their 10% and 90% points. Its count includes its share of the bonds, so a formally empty shell has one too.", "Energies are from the Fermi level, and states are counted down to −12 eV, or −17 for Zr 4d and Si 3p. A shell may have gaps between its marks, so its centre is a mean and needn't be a level. Weight in a distant band can pull a mark far out, and the centre too.", "Densities of states are of both spins, and are converged to about 5%, except beside narrow peaks and in dips. Those at the Fermi level are averaged over about 0.1 eV, so beside a steep edge they take in its tail.", "The rest of the states lies in shells that aren't named, such as most elements' outer s, or in no orbital, as between the atoms. Most metals' empty p shells aren't projected on, so their neighbours' counts and shares take in part of that weight.", "The remaining notes are on the crystal's structure and ground state.", "r²SCAN puts the magnetic metals Cr, Fe and Co too low in energy beside many of their compounds, so one that has been made can seem unstable, most of all where that element is among its competing phases."], "structure": {"cell": {"a": 8.816, "b": 5.017, "c": 7.071, "beta": 103.36}, "sites": [["Zr", "8f", 0.1484, 0.1405, 0.1479], ["Co", "8f", 0.1333, 0.3642, 0.5046], ["Si", "4e", 0, 0.6387, 0.25]], "relaxed_in": "r²SCAN", "starting_structure": "a calculated one from the Alexandria database"}, "values": {"filled_shells": {"Zr 4d": {"electrons_per_atom": 3.1, "centre_eV": -2.26, "lower_mark_eV": -5.1, "upper_mark_eV": -0.3}, "Co 3d": {"electrons_per_atom": 7.9, "centre_eV": -1.89, "lower_mark_eV": -3.4, "upper_mark_eV": -0.7}, "Si 3p": {"electrons_per_atom": 3.1, "centre_eV": -3.71, "lower_mark_eV": -5.5, "upper_mark_eV": -1.0}}, "states_at_the_fermi_level_per_eV_per_atom": 0.91, "mean_states_per_eV_per_atom_in_ranges_from_the_fermi_level": {"−1.5 to 0 eV": 1.12, "−0.3 to 0 eV": 0.87, "0 to 0.3 eV": 0.87, "0 to 1.5 eV": 0.81}, "shares_at_the_fermi_level_percent": {"Zr 4d": 48, "Co 3d": 34, "Si 3p": 8, "the rest": 10}, "states_at_the_fermi_level_per_eV_per_atom_of_its_element": {"Zr 4d": 1.1, "Co 3d": 0.78, "Si 3p": 0.34}}, "ground_state": {"method": "r²SCAN", "program": "our DFT code", "energy_above_hull_meV_per_atom": 105, "magnetic_order": "none"}, "notes_on_the_results": {"notes": ["Within 1.5 eV of the Fermi level the density of states, per eV and atom and averaged over about 0.1 eV, is highest (1.79) at the lower end of that range. Within 1.5 eV of the Fermi level it is lowest (0.65) at +1.10 eV."]}, "run_times": {"this_property": ["Our DFT code, r²SCAN single point with density of states (10 atoms, 320 k-points, 2,250-point k-mesh for the density of states): 87 s on 16 vCPUs (Intel Xeon)."]}}